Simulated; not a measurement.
{"formula": "LaIrSn2", "space_group": "Cmcm", "property": "Mössbauer parameters", "of": {"nucleus": "193Ir"}, "method": {"name": "r²SCAN", "program": "dft", "known_error": "These runs use's own PAW data, which differ from the ground state's."}, "notes": ["Spin–orbit coupling is left out, which can move the gradients at and beside Ir and Sn. In our tests it moved some heavy elements' by next to nothing, and Bi's in Bi₂Se₃ by over half."], "values": {"sites": {"Ir": {"isomer_shift_mm_per_s": -0.37, "quadrupole_splitting_mm_per_s": -1.59, "Vzz_1e21_V_per_m2": -9.61, "asymmetry": 0.68, "Vzz_axis": "along a"}}}, "structure": {"cell": {"a": 4.454, "b": 11.447, "c": 7.471}, "sites": [["La", "4c", 0, 0.0686, 0.25], ["Ir", "4c", 0, 0.7989, 0.25], ["Sn", "8f", 0, 0.3495, 0.0452]], "relaxed_in": "r²SCAN", "starting_structure": "a calculated one from the Open Quantum Materials Database"}, "ground_state": {"method": "r²SCAN", "program": "dft", "energy_above_hull_meV_per_atom": 34, "magnetic_order": "none"}, "notes_on_the_results": {"notes": ["The parameters are for atoms at rest. Velocities are for the γ ray of 73 keV. The splitting has the sign of eQVzz, for the ground level's tabulated quadrupole moment Q of +751 mb (Stone, IAEA, INDC(NDS)-0833, 2021).", "By Löwdin's projections in the DFT code, Ir's d orbitals hold 8.17 electrons, and dxy + dx²−y² − (dxz + dyz)/2 − dz² is −0.04, with z along the axis of Vzz. These counts move charge from anions to cations, so they compare only between sites with like neighbours, and to about 0.03 electron. A positive imbalance makes Vzz more positive, but uneven p orbitals, which aren't counted, often outweigh it.", "The isomer shift is against Ir metal, from the density at the nucleus by a straight line that is fitted to the measured shifts of 7 sites. So few sites make the known error itself unsure, and five of them are complex ions, which we calculated in salts of our own choice.", "The remaining notes are on the crystal's structure and ground state.", "The crystal lies 34 meV per atom above another structure of this formula, one built by analogy with a form of LaRhSn₂, in space group Cmcm too but with its atoms arranged differently."]}, "run_times": {"this_property": ["r²SCAN single point with electric field gradients (8 atoms, 2,058 k-points): 3.3 min on 4 vCPUs (Intel Xeon).", "r²SCAN single point with electric field gradients on a coarser k-mesh as a check (8 atoms, 960 k-points): 1.8 min on 4 vCPUs (Intel Xeon).", "r²SCAN single point (8 atoms, 540 k-points): 52 s on 4 vCPUs (Intel Xeon).", "Together these used 24 vCPU-minutes."]}}